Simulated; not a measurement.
{"formula": "HfTi2Ni2Pd2As4", "space_group": "Pm", "property": "orbital make-up of the electronic states", "method": {"name": "r²SCAN, with Löwdin's projections of the states", "program": "our DFT code", "known_error": "In our tests on 61 crystals, our DFT code and VASP agreed within 0.05 eV on a centre and 1 point on a share nine times in ten, but another choice of orbitals often changes a share by 10 to 60% of itself, and typically moves a centre by 0.1 eV, or by 0.3 for an early metal's d and 0.7 for a metal's p."}, "notes": ["Our DFT code projects the states on free atoms' orbitals, made orthogonal by Löwdin's method, and our own script averages over energy, so counts and shares are approximate.", "A shell's centre is the mean energy of the middle 80% of its filled states, over all its element's atoms, and its marks are the means around their 10% and 90% points. Its count includes its share of the bonds, so a formally empty shell has one too.", "Energies are from the Fermi level, and states are counted down to −12 eV, or −17 for Hf 5d, Ti 3d, As 4s and As 4p. A shell may have gaps between its marks, so its centre is a mean and needn't be a level. Weight in a distant band can pull a mark far out, and the centre too.", "Densities of states are of both spins, and are converged to about 5%, except beside narrow peaks and in dips. Those at the Fermi level are averaged over about 0.1 eV, so beside a steep edge they take in its tail.", "The rest of the states lies in shells that aren't named, such as most elements' outer s, or in no orbital, as between the atoms. Most metals' empty p shells aren't projected on, so their neighbours' counts and shares take in part of that weight.", "These states are calculated without spin–orbit coupling, which would split Hf 5d."], "structure": {"cell": {"a": 6.409, "b": 3.765, "c": 7.303, "beta": 90.23}, "sites": [["Hf", "1a", 0, 0, 0], ["Ti", "1a", 0.4931, 0, 0.8696], ["Ti", "1b", 0.925, 0.5, 0.3863], ["Ni", "1a", 0.0821, 0, 0.6361], ["Ni", "1b", 0.8431, 0.5, 0.747], ["Pd", "1a", 0.6028, 0, 0.2645], ["Pd", "1b", 0.3047, 0.5, 0.1275], ["As", "1a", 0.2018, 0, 0.3377], ["As", "1a", 0.7062, 0, 0.5857], ["As", "1b", 0.2252, 0.5, 0.781], ["As", "1b", 0.7078, 0.5, 0.0527]], "relaxed_in": "r²SCAN", "starting_structure": "a calculated one from the Open Quantum Materials Database"}, "values": {"filled_shells": {"Hf 5d": {"electrons_per_atom": 3.2, "centre_eV": -3.37, "lower_mark_eV": null, "upper_mark_eV": -0.7}, "Ti 3d": {"electrons_per_atom": 2.9, "centre_eV": -2.29, "lower_mark_eV": -6.1, "upper_mark_eV": -0.6}, "Ni 3d": {"electrons_per_atom": 8.9, "centre_eV": -2.42, "lower_mark_eV": -4.3, "upper_mark_eV": -1.0}, "Pd 4d": {"electrons_per_atom": 9.2, "centre_eV": -3.79, "lower_mark_eV": -5.7, "upper_mark_eV": -1.8}, "As 4s": {"electrons_per_atom": 1.6, "centre_eV": -12.19, "lower_mark_eV": -13.1, "upper_mark_eV": -7.7}, "As 4p": {"electrons_per_atom": 3.8, "centre_eV": -4.35, "lower_mark_eV": -6.5, "upper_mark_eV": -1.3}}, "states_at_the_fermi_level_per_eV_per_atom": 0.15, "mean_states_per_eV_per_atom_in_ranges_from_the_fermi_level": {"−1.5 to 0 eV": 0.59, "−0.3 to 0 eV": 0.19, "0 to 0.3 eV": 0.49, "0 to 1.5 eV": 0.73}, "shares_at_the_fermi_level_percent": {"Ti 3d": 44, "Ni 3d": 19, "As 4p": 15, "Hf 5d": 9, "Pd 4d": 7, "As 4s": 1, "the rest": 5}, "states_at_the_fermi_level_per_eV_per_atom_of_its_element": {"Hf 5d": 0.16, "Ti 3d": 0.37, "Ni 3d": 0.16, "Pd 4d": 0.059, "As 4s": 0.003, "As 4p": 0.065}}, "ground_state": {"method": "r²SCAN", "program": "our DFT code", "energy_above_hull_meV_per_atom": 16, "magnetic_order": "none"}, "notes_on_the_results": {"notes": ["Part of Hf 5d lies far down, among the s bands, which pull its lower mark down to −8.8 eV, so that isn't given as a value.", "Within 1.5 eV of the Fermi level the density of states, per eV and atom and averaged over about 0.1 eV, is highest (1.08) at −0.75 eV. Within 1.5 eV of the Fermi level it is lowest (0.15) at the Fermi level."]}, "run_times": {"this_property": ["Our DFT code, r²SCAN single point with density of states (11 atoms, 300 k-points, 1,530-point k-mesh for the density of states): 89 s on 16 vCPUs (AMD EPYC)."]}}